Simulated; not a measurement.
{"formula": "Nb3AuSn", "space_group": "P2_1/m", "property": "plasma frequency and Fermi velocity", "method": {"name": "r²SCAN", "program": "The DFT code and BoltzTraP2 26.3.1", "known_error": "In our tests on 28 metals, its plasma frequencies missed the measured ones by 13% in the median and were mostly too high, most of all in the magnets Fe and FeSn, at 1.7 and 2.6 times the measured."}, "notes": ["BoltzTraP2 interpolated the bands from 2236 irreducible k-points. The sums over the Fermi surface are at 300 K, without spin–orbit coupling. The plasma frequency is Drude's, unscreened. All electrons are taken to have one mean free path λ, which isn't calculated. Correlations that make electrons heavier are left out."], "structure": {"cell": {"a": 6.999, "b": 3.64, "c": 7.272, "beta": 92.92}, "sites": [["Nb", "2e", 0.03, 0.25, 0.1526], ["Nb", "2e", 0.2542, 0.25, 0.745], ["Nb", "2e", 0.4591, 0.25, 0.3492], ["Au", "2e", 0.8533, 0.25, 0.5469], ["Sn", "2e", 0.667, 0.25, 0.9412]], "relaxed_in": "r²SCAN", "starting_structure": "a calculated one from the Alexandria database"}, "values": {"plasma_frequency_eV": 2.53, "rms_fermi_velocity_1e5_m_per_s": 2.93, "resistivity_times_mean_free_path_1e-16_ohm_m2": 24.0, "lowest_plasma_frequency_eV": 2.12, "highest_plasma_frequency_eV": 2.83, "resistivity_times_mean_free_path_along_best_axis_1e-16_ohm_m2": 19.1, "resistivity_times_mean_free_path_along_worst_axis_1e-16_ohm_m2": 33.8}, "ground_state": {"method": "r²SCAN", "program": "dft", "energy_above_hull_meV_per_atom": 95, "magnetic_order": "none"}, "notes_on_the_results": {"notes": ["The plasma frequency is 2.83 eV along b, 2.58 at 4° from a and 2.12 at 4° from the normal to the ab plane, with a root mean square of 2.53. On their own k-mesh, these sums have 0.53 states per eV and atom at the Fermi level.", "The resistivity times λ is 19.1 × 10⁻¹⁶ Ω m² along b, 23.3 at 4° from a and 33.8 at 4° from the normal to the ab plane, with a harmonic mean of 24.0."]}, "run_times": {"this_property": ["r²SCAN single point with band energies, 8 runs (10 atoms, 252 k-points): from 11 s (bands at 320 k-points) to 29 s (bands at 1,118 k-points) on 16 vCPUs (AMD EPYC), summing to 2.4 min.", "BoltzTraP2, band interpolation and Boltzmann transport, 4 runs (10 atoms): from 2 s (5 bands, 117 irreducible k-points) to 19 s (6 bands, 2,236 irreducible k-points) on 4 vCPUs (Intel Xeon), summing to 28 s.", "Together these used 41 vCPU-minutes."]}}